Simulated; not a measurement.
{"formula": "YOF", "space_group": "R-3m", "property": "a dopant's or impurity's charge states, levels and formation energy", "of": {"defect": "interstitial Ti"}, "series": ["Guests between the atoms in YOF (R-3m)", "Ti between the atoms in different crystals"], "results": {"r²SCAN": {"method": {"name": "r²SCAN supercell at one k-point, searched from several starting structures in PBEsol, with more supplied afterwards, corrected for its size, and set against HSE06's band edges, with the energies of the states that are stable or nearly so from a larger supercell of 132 atoms", "program": "VASP 6.6.1 for the supercells and the alignment of the band edges, and our DFT code for the host's permittivities, gap in HSE06 and competing phases, with our own scripts for the search, the relaxations and the size correction", "known_error": "As it's run here, against 10 measured levels of interstitials (all in Si or Ge), this method was 0.08 eV off on average, or 7% of the gap (18% at worst), where guessing mid-gap is 27% off. Any that it didn't find in the gap (2) count as at its edge. That passed our mark. The tests of the method as it's run here weren't blind: the calculation, and our rules for which values count, were refined after results on those cases had been seen, though nothing was fitted to them. Formation energies were checked only for 8 interstitial 3d metals in Si, and were 0.43 eV (16%) from measured ones on average, and mostly too low.", "formation_energies": "They are VASP's, all lowered by 0.15 eV, which is our DFT code's difference from it on single points at a charge of +2, each with its own elements. That is because VASP's PAW files here are lighter. At a charge of +4 the shifted energy still lies about 0.13 eV above our DFT code's."}, "values": {"host_band_gap_in_HSE06_eV": 6.64, "stable_charges": [4, 2, 1, 0], "further_charges_may_be_stable": true, "transition_levels": [{"charges": "+4/+2", "above_valence_band_eV": 2.39, "below_conduction_band_eV": 4.25}, {"charges": "+2/+1", "above_valence_band_eV": 4.9, "below_conduction_band_eV": 1.74}, {"charges": "+1/0", "above_valence_band_eV": 5.16, "below_conduction_band_eV": 1.48}], "formation_energy_with_fermi_level_at_valence_band_top_eV": {"+4": -10.39, "+3": -7.83, "+2": -5.6, "+1": -0.7, "0": 4.47}, "formation_energy_with_fermi_level_in_mid_gap_eV": 1.04, "growth_for_these_energies": {"favours_the_defect": "most", "chemical_potentials_from_elements_at_0_K_eV": {"Ti": 0.0}, "in_equilibrium_with": ["elemental Ti"]}, "unpaired_electrons": {"+4": 0, "+2": 2, "+1": 1, "0": 0}, "capture_of_a_carrier": {"charge_before": 4, "captures": "electron", "zero_phonon_line_eV": 4.08, "relaxation_energy_eV": 2.08, "mean_phonon_energy_meV": null, "huang_rhys_factor": null, "classical_barrier_to_nonradiative_capture_eV": null, "emission_peak_if_radiative_eV": 2.0, "emission_width_at_300_K_eV": null}}, "bader_charges": {"method": "Bader's partition of r²SCAN's density in our DFT code, on VASP's structures and spins, in units of e. They are usually much smaller than formal charges.", "by_the_cell's_charge": {"+4": {"guest": 2.25, "nearest_neighbours": [{"element": "O", "count": 4, "mean_charge": -1.3, "in_the_perfect_crystal": -1.44}]}, "+2": {"guest": 1.61, "nearest_neighbours": [{"element": "O", "count": 2, "mean_charge": -1.44, "in_the_perfect_crystal": -1.44}, {"element": "F", "count": 6, "mean_charge": -0.84, "in_the_perfect_crystal": -0.85}]}, "+1": {"guest": 1.31, "nearest_neighbours": [{"element": "O", "count": 2, "mean_charge": -1.45, "in_the_perfect_crystal": -1.44}, {"element": "F", "count": 6, "mean_charge": -0.85, "in_the_perfect_crystal": -0.85}]}, "0": {"guest": 1.07, "nearest_neighbours": [{"element": "Y", "count": 6, "mean_charge": 2.14, "in_the_perfect_crystal": 2.29}, {"element": "O", "count": 6, "mean_charge": -1.44, "in_the_perfect_crystal": -1.44}, {"element": "F", "count": 2, "mean_charge": -0.85, "in_the_perfect_crystal": -0.85}]}}}, "second_code": {"method": "Our DFT code repeated the stable states in r²SCAN as single points on VASP's structures and spins, with its own PAW files and its own energies of the elements. It then searched each for a lower electronic state, with the spin free and the atoms held. The structures, the band edges, any change in a larger supercell and any hydrogen-like estimate are taken from the first calculation, so those aren't checked.", "levels_above_valence_band": {"(+4/+2)": {"VASP_eV": 2.39, "dft_eV": 2.46, "difference_as_percent_of_the_gap": 1.0}, "(+2/+1)": {"VASP_eV": 4.9, "dft_eV": 4.94, "difference_as_percent_of_the_gap": 0.6}, "(+1/0)": {"VASP_eV": 5.16, "dft_eV": 5.18, "difference_as_percent_of_the_gap": 0.3}}, "formation_energy_from_the_elements_in_mid_gap": {"dft_eV": 1.04, "difference_as_percent": -12.5}, "search_by_charge": {"+4": "It found no state more than 0.05 eV lower.", "+2": "It found no state more than 0.05 eV lower.", "+1": "It found no state more than 0.05 eV lower.", "0": "It found no state more than 0.05 eV lower."}}, "g0w0": {"method": "Our DFT code ran G₀W₀ from r²SCAN, without spin–orbit coupling, on the host's own cell, with a k-mesh of 8×8×4, and on the defect's closed shells, with the supercell's 66 sites and one k-point. A closed shell's quasiparticle gives the level with the atoms held, and our own code corrects that for the cell's size, taking its charge as a point. VASP's energy of the relaxation that follows is added where an electron leaves, and subtracted where one arrives. A level that takes several electrons at once is the mean of its steps. These levels weren't converged in the cell's size or checked against measurements, and a d or f level can depend strongly on the functional from which G₀W₀ starts.", "host's_gap_eV": 7.62, "levels": {"(+1/0)": {"r²SCAN's_level_as_percent_of_HSE06's_gap": 78, "G₀W₀'s_level_above_its_valence_band_eV": 5.81, "as_percent_of_its_gap": 76, "steps": [{"from_charge": 0, "to_charge": 1, "G₀W₀'s_level_with_the_atoms_held_eV": 5.07, "r²SCAN's_relaxation_energy_in_the_first_supercell_eV": 0.68, "change_in_a_larger_supercell_eV": 0.07}]}}}}, "HSE06": {"method": {"name": "HSE06 supercell at one k-point, with the atoms relaxed from where r²SCAN left them after a search in PBEsol, and from the structures that were supplied afterwards, and corrected for its size, with r²SCAN's changes of energy in a larger supercell of 132 atoms", "program": "Our DFT code, after the semilocal runs in VASP 6.6.1, with our own scripts for the search, the relaxations and the size correction", "known_error": "As it's run here, against 9 measured levels of interstitials (all in Si or Ge), this method was 0.13 eV off on average, or 12% of the gap (28% at worst), where guessing mid-gap is 26% off. Any that it didn't find in the gap (2) count as at its edge. That missed our pass mark, since it lacked over a fifth of the levels. It gave no value for 1 more. The tests of the method as it's run here weren't blind: the calculation, and our rules for which values count, were refined after results on those cases had been seen, though nothing was fitted to them."}, "values": {"host_band_gap_eV": 6.64, "stable_charges": [4, 2, 1, 0], "further_charges_may_be_stable": true, "transition_levels": [{"charges": "+4/+2", "above_valence_band_eV": 2.42, "below_conduction_band_eV": 4.22}, {"charges": "+2/+1", "above_valence_band_eV": 5.13, "below_conduction_band_eV": 1.51}, {"charges": "+1/0", "above_valence_band_eV": 5.44, "below_conduction_band_eV": 1.2}]}}, "DD-RSH-CAM": {"method": {"name": "DD-RSH-CAM supercell at one k-point, with the atoms relaxed from where r²SCAN left them after a search in PBEsol, and from the structures that were supplied afterwards, and corrected for its size, with r²SCAN's changes of energy in a larger supercell of 132 atoms", "program": "Our DFT code, after the semilocal runs in VASP 6.6.1, with our own scripts for the search, the relaxations and the size correction", "known_error": "As it's run here, against 9 measured levels of interstitials (all in Si or Ge), this method was 0.23 eV off on average, or 20% of the gap (54% at worst), and mostly too high, where guessing mid-gap is 26% off. Any that it didn't find in the gap (2) count as at its edge. That missed our pass mark, since it lacked over a fifth of the levels. It gave no value for 1 more. The tests of the method as it's run here weren't blind: the calculation, and our rules for which values count, were refined after results on those cases had been seen, though nothing was fitted to them."}, "values": {"host_band_gap_eV": 8.52, "stable_charges": [4, 2, 1, 0], "further_charges_may_be_stable": true, "transition_levels": [{"charges": "+4/+2", "above_valence_band_eV": 3.47, "below_conduction_band_eV": 5.06}, {"charges": "+2/+1", "above_valence_band_eV": 6.86, "below_conduction_band_eV": 1.66}, {"charges": "+1/0", "above_valence_band_eV": 7.17, "below_conduction_band_eV": 1.36}]}}}, "formation_energy_from_the_elements_in_mid_gap": {"about": "The guest comes from its element at 0 K, and any atom that it replaces returns to its own, so no compound limits their chemical potentials. The Fermi level is in the middle of HSE06's gap, and each method has its own lowest charge there. The elements have r²SCAN's structures and magnetic orders in each method, but for weak moments and moves worth under 0.05 eV, and any change that r²SCAN found in a larger supercell is added in each. Unless it's noted otherwise, the r²SCAN and rev-vdW-DF2 values are VASP's, shifted by our DFT code's difference from it on single points in r²SCAN. The HSE06 value comes from the same code and supercells as its levels, with no dispersion forces. The rev-vdW-DF2 value comes from single points in VASP on r²SCAN's structures and spins, at each charge within 0.5 eV of the lowest in r²SCAN. HSE06's and rev-vdW-DF2's formation energies haven't been checked against measurements. HSE06's value rests on elemental Ti, and a hybrid is poorly suited to a metal with partly filled d bands.", "r²SCAN": {"program": "VASP, shifted towards our DFT code", "charge": 2, "energy_eV": 1.04}, "HSE06": {"program": "our DFT code", "charge": 2, "energy_eV": 0.72, "by_charge_with_fermi_level_at_valence_band_top_eV": {"+4": -10.77, "+2": -5.92, "+1": -0.79, "0": 4.65}}, "rev-vdW-DF2": {"program": "VASP, shifted towards our DFT code", "charge": 2, "energy_eV": 1.68}, "agreement": {"on_the_sign": "they agree", "spread_eV": 0.96, "spread_as_percent_of_the_mean_size": 84}}, "explaining_quantities": {"about": "These are for the first supercell, and the charges that came out stable, except those whose energy is only an estimate. Each functional relaxes from the last one's structure, and stops once it's predicted to gain under 8 meV more (16 in r²SCAN, after its first step), so distances may be a few hundredths of an Å off its own minimum, or still the last one's. One k-point can split bonds that should be equal, by as much as 6% for a soft centre in a narrow gap, and so a splitting of that size doesn't show a real distortion. A guest's move off its site may be false too. Orbitals are Kohn–Sham ones at the supercell's one k-point, which misses the band edges, and count from that functional's own valence-band top with no correction for the cell's charge, so they aren't transition levels. The nearest atoms needn't all be bonded.", "host_band_edges_on_r²SCAN's_structure_with_the_mean_potentials_aligned": {"r²SCAN": {"valence_band_top_eV": 0.0, "conduction_band_bottom_eV": 5.5}, "HSE06": {"valence_band_top_eV": -0.74, "conduction_band_bottom_eV": 5.89}}, "host_static_permittivity_in_r²SCAN_principal_values": [11.8, 12.6, 12.6], "r²SCAN": {"moments_and_shares": "within VASP's atomic spheres", "by_charge": {"+4": {"nearest_atoms_Å": {"O": [1.82, 1.85, 1.85, 1.87]}, "largest_move_of_a_host_atom_Å": 2.7, "the_cell's_moment_μB": 0, "highest_filled_orbital": {"eV": 0.04, "percent_on_the_guest": 0}, "lowest_empty_orbital": {"eV": 4.05, "percent_on_the_guest": 79}}, "+2": {"nearest_atoms_Å": {"O": [2.16, 2.16], "F": [2.19, 2.19, 2.19, 2.19, 2.19, 2.19]}, "largest_move_of_a_host_atom_Å": 0.17, "the_cell's_moment_μB": 2, "moment_on_the_guest_μB": 1.57, "highest_filled_orbital": {"eV": 2.29, "percent_on_the_guest": 80}, "lowest_empty_orbital": {"eV": 4.66, "percent_on_the_guest": 54}}, "+1": {"nearest_atoms_Å": {"O": [2.2, 2.2], "F": [2.21, 2.22, 2.23, 2.23, 2.23, 2.23]}, "largest_move_of_a_host_atom_Å": 0.15, "the_cell's_moment_μB": 1, "moment_on_the_guest_μB": 0.81, "highest_filled_orbital": {"eV": 4.3, "percent_on_the_guest": 60}, "lowest_empty_orbital": {"eV": 4.78, "percent_on_the_guest": 51}}, "0": {"nearest_atoms_Å": {"O": [2.28, 2.28, 2.28, 2.28, 2.28, 2.28], "F": [2.41, 2.41], "Y": [2.74, 2.74, 2.74, 2.74]}, "largest_move_of_a_host_atom_Å": 0.14, "the_cell's_moment_μB": 0, "highest_filled_orbital": {"eV": 4.27, "percent_on_the_guest": 56}, "lowest_empty_orbital": {"eV": 5.53, "percent_on_the_guest": 0}}}}, "HSE06": {"moments_and_shares": "Hirshfeld's and Voronoi's, in our DFT code", "by_charge": {"+4": {"nearest_atoms_Å": {"O": [1.8, 1.83, 1.83, 1.84]}, "largest_move_of_a_host_atom_Å": 2.7, "the_cell's_moment_μB": 0, "highest_filled_orbital": {"eV": 0.04, "percent_on_the_guest": 0}, "lowest_empty_orbital": {"eV": 5.62, "percent_on_the_guest": 62}}, "+2": {"nearest_atoms_Å": {"O": [2.17, 2.17], "F": [2.19, 2.19, 2.19, 2.19, 2.19, 2.19]}, "largest_move_of_a_host_atom_Å": 0.18, "the_cell's_moment_μB": 2, "moment_on_the_guest_μB": 1.54, "highest_filled_orbital": {"eV": 2.35, "percent_on_the_guest": 73}, "lowest_empty_orbital": {"eV": 6.06, "percent_on_the_guest": 28}}, "+1": {"nearest_atoms_Å": {"O": [2.21, 2.21], "F": [2.22, 2.22, 2.23, 2.23, 2.23, 2.23]}, "largest_move_of_a_host_atom_Å": 0.15, "the_cell's_moment_μB": 1, "moment_on_the_guest_μB": 0.76, "highest_filled_orbital": {"eV": 4.68, "percent_on_the_guest": 57}, "lowest_empty_orbital": {"eV": 6.2, "percent_on_the_guest": 28}}, "0": {"nearest_atoms_Å": {"O": [2.28, 2.28, 2.28, 2.28, 2.29, 2.29], "F": [2.41, 2.41], "Y": [2.73, 2.73, 2.73, 2.73]}, "largest_move_of_a_host_atom_Å": 0.13, "the_cell's_moment_μB": 0, "highest_filled_orbital": {"eV": 4.81, "percent_on_the_guest": 53}, "lowest_empty_orbital": {"eV": 6.66, "percent_on_the_guest": 0}}}}, "DD-RSH-CAM": {"moments_and_shares": "Hirshfeld's and Voronoi's, in our DFT code", "by_charge": {"+4": {"nearest_atoms_Å": {"O": [1.79, 1.82, 1.82, 1.82]}, "largest_move_of_a_host_atom_Å": 2.69, "the_cell's_moment_μB": 0, "highest_filled_orbital": {"eV": 0.01, "percent_on_the_guest": 0}, "lowest_empty_orbital": {"eV": 7.66, "percent_on_the_guest": 4}}, "+2": {"nearest_atoms_Å": {"O": [2.17, 2.17], "F": [2.18, 2.18, 2.18, 2.18, 2.18, 2.18]}, "largest_move_of_a_host_atom_Å": 0.17, "the_cell's_moment_μB": 2, "moment_on_the_guest_μB": 1.59, "highest_filled_orbital": {"eV": 2.12, "percent_on_the_guest": 75}, "lowest_empty_orbital": {"eV": 8.18, "percent_on_the_guest": 14}}, "+1": {"nearest_atoms_Å": {"F": [2.22, 2.22, 2.23, 2.23, 2.23, 2.23], "O": [2.22, 2.22]}, "largest_move_of_a_host_atom_Å": 0.15, "the_cell's_moment_μB": 1, "moment_on_the_guest_μB": 0.84, "highest_filled_orbital": {"eV": 5.51, "percent_on_the_guest": 57}, "lowest_empty_orbital": {"eV": 8.3, "percent_on_the_guest": 14}}, "0": {"nearest_atoms_Å": {"O": [2.29, 2.29, 2.29, 2.29, 2.29, 2.29], "F": [2.41, 2.41], "Y": [2.72, 2.72, 2.72, 2.72]}, "largest_move_of_a_host_atom_Å": 0.12, "the_cell's_moment_μB": 0, "highest_filled_orbital": {"eV": 5.47, "percent_on_the_guest": 55}, "lowest_empty_orbital": {"eV": 8.55, "percent_on_the_guest": 0}}}}}, "structure": {"host": {"relaxed_in": "r²SCAN", "relaxed_by": "our DFT code", "cell": {"a": 3.796, "c": 18.899}, "sites": [["Y", "6c", 0, 0, 0.2415], ["O", "6c", 0, 0, 0.1213], ["F", "6c", 0, 0, 0.3695]], "starting_structure": "a measured one from the Crystallography Open Database"}, "defect_in_r²SCAN": {"supercell_vectors_Å": [[7.592, -6.575, 0.0], [-7.592, -2.192, 6.3], [-1.898, -7.671, -6.3]], "the_16_nearest_atoms_from_the_guest_by_charge_Å": {"+4": [["O", -0.08, -0.05, 1.82], ["O", -0.16, 1.84, -0.08], ["O", 1.5, -1.07, -0.1], ["O", -1.61, -0.94, -0.11], ["F", 1.82, 1.06, -1.72], ["F", -0.17, -0.14, -2.92], ["F", -2.36, 0.99, -1.87], ["Y", -0.18, 2.18, 2.32], ["F", -0.32, -2.58, -1.87], ["Y", 1.82, -1.22, 2.35], ["Y", -1.98, -1.17, -2.28], ["Y", -2.08, -1.21, 2.31], ["Y", 3.6, -0.05, -0.71], ["Y", 1.77, 3.16, -0.69], ["Y", 1.7, -3.34, -0.61], ["Y", -2.1, 3.15, -0.7]], "+2": [["O", 0.0, 0.0, 2.16], ["O", 0.0, 0.0, -2.16], ["F", 1.81, 1.05, -0.64], ["F", -1.81, -1.05, 0.64], ["F", -1.81, 1.04, -0.65], ["F", 1.82, -1.04, 0.65], ["F", 0.0, 2.09, 0.65], ["F", 0.01, -2.1, -0.64], ["Y", 2.0, -1.16, -1.83], ["Y", -2.0, -1.15, -1.83], ["Y", -2.0, 1.16, 1.83], ["Y", 2.0, 1.15, 1.83], ["Y", -0.01, 2.32, -1.84], ["Y", 0.01, -2.32, 1.84], ["F", 3.77, 2.17, 0.67], ["F", -3.77, -2.18, -0.67]], "+1": [["O", 0.02, 0.0, 2.2], ["O", -0.02, -0.01, -2.2], ["F", -1.83, -1.06, 0.64], ["F", 1.83, 1.07, -0.64], ["F", 1.85, -1.05, 0.66], ["F", 0.0, -2.13, -0.66], ["F", 0.0, 2.12, 0.67], ["F", -1.84, 1.06, -0.67], ["Y", -1.96, 1.14, 1.79], ["Y", 1.97, -1.15, -1.79], ["Y", -0.01, 2.28, -1.8], ["Y", 0.01, -2.29, 1.8], ["Y", 2.0, 1.15, 1.82], ["Y", -2.0, -1.15, -1.83], ["F", -3.78, 2.19, 0.67], ["F", -3.78, -2.19, -0.68]], "0": [["O", -1.83, 1.06, -0.84], ["O", 1.84, 1.06, -0.83], ["O", 1.83, -1.06, 0.84], ["O", -1.84, -1.06, 0.83], ["O", 0.0, -2.12, -0.84], ["O", 0.0, 2.12, 0.83], ["F", 0.0, 0.01, 2.41], ["F", 0.0, -0.01, -2.41], ["Y", 0.0, -2.29, 1.5], ["Y", 1.97, 1.15, 1.51], ["Y", -1.98, -1.15, -1.51], ["Y", 0.0, 2.29, -1.5], ["Y", -1.99, 1.15, 1.5], ["Y", 1.99, -1.15, -1.5], ["F", 0.0, -2.17, 3.86], ["F", 0.0, 2.17, -3.86]]}}}, "notes": {"on all the methods": ["Charges from +4 to 0 were calculated, in a supercell of 66 atoms whose images lie 10.0 Å apart. There, at one mean-value k-point, away from Γ, VASP relaxed 85 defect structures with PBEsol, and then, with r²SCAN, the best at each charge that the defect held. A relaxation stops, often at its first step in the second functional, once it is predicted to gain under 4 meV more in the first or 8 meV in the second (16 after its first step), and that gain is counted. One that runs out of steps may have up to 50 meV left. The size correction (after Kumagai and Oba) uses a static permittivity of 11.8 to 12.6 by axis. Of the structures in PBEsol, 60 began from random places, at charges of +4, +3, +2, +1 and 0. Where PBEsol left other forms near the best there, the lowest few were relaxed in r²SCAN too. Last, seven in PBEsol began from the best structure of a nearby charge. That stage, with its finds carried to nearby charges, lowered the first supercell's own state by 0.07 eV at +1. Since the first supercell's size can decide between close structures, one more of them, at a charge of +3, was relaxed in r²SCAN in a larger one too. No clearly lower state came of that. After all that, one more structure was supplied, since other runs of ours suggested a lower state or a further stable charge. At +4 there was one that we had reached by relaxations, at this charge or others, from a structure that our searches by DFT had found for another guest in this crystal. That one was relaxed in r²SCAN in the first supercell and, if it was sound there, in the larger one, which decides. That lowered r²SCAN's own state by 0.41 eV at +4. Each form that we had reached so was also tried in PBEsol at any nearby charge where it seemed promising, and only the best were supplied.", "But for what was supplied, only its likeliest places and some random ones were calculated, so a lower one may have been missed.", "A guest that takes a host atom's site, and leaves that atom between the others, can count as this defect too, but the search often misses such forms. The values aren't compared with those of the two as separate defects, which may cost less.", "At a charge of +4 it has pushed one Y so far that it may have taken that atom's site, and left that atom as the interstitial. The two may then cost less apart.", "Only the nearest neighbours are listed, so longer bonds may be left out.", "Every value leaves out spin–orbit coupling, which in r²SCAN hardly changes the host's gap.", "The host was relaxed with its symmetry kept. On a coarser k-mesh that both codes took, VASP's gap with the supercell's PAW files differs from our DFT code's in HSE06 by −0.002 eV (+0.0%), and in DD-RSH-CAM by +0.013 eV (+0.2%).", "DD-RSH-CAM's share of exact exchange comes from the electronic permittivity in r²SCAN, and wasn't made self-consistent. Fitted to the screening in the random-phase approximation on r²SCAN's bands, its inverse range is 1.47 Å⁻¹.", "The search can still miss a lower structure. In 91 settled defects of a random sample, twelve further random starting structures at each charge that they held lowered the least energy at some Fermi level by over 0.1 eV in 11, in r²SCAN's first supercell. The median of those falls was 0.4 eV (17% of the gap), and the largest 1.9 eV. Counting unstable charges too, 27 of 424 states fell by over 0.1 eV. This record's values include no such further random structures.", "At a charge of +1, the stage with random starts replaced the search's earlier state, for a gain of under 0.5 eV. That earlier state didn't go on to any larger supercell or hybrid, where it could be the lower. ", "To scale any error here, 0.1 eV is 1.5% of this crystal's gap in HSE06. The tests and other runs of ours that the methods' notes cite mostly used earlier builds of the programs."], "on r²SCAN": ["Aligned by the mean electrostatic potential, HSE06's valence-band top lies 0.74 eV below r²SCAN's, and its conduction-band bottom 0.39 eV above r²SCAN's, whose gap is 5.50 eV with the supercell's settings. Unless it is said below, a deep level stays put while those edges move, so its depth changes by that edge's shift.", "With r²SCAN, VASP also relaxed the states that are stable or nearly so in a larger supercell, of 132 atoms whose images lie 12.8 Å apart, and corrected them likewise. That changed their energies by +0.48 eV at +4, −0.03 eV at +3, −0.08 eV at +2, −0.04 eV at +1 and +0.02 eV at 0. The results include those changes, while the structures are the first cell's. Any other charge takes the change of the nearest one that was repeated. Counting from the valence-band top, the first cell alone gave (+4/+2) at 2.67 eV; (+2/+1) at 4.87 eV; (+1/0) at 5.10 eV. A still larger cell might move (+4/+2) by up to as much again, either way.", "The level (+4/+2) takes more than one electron at once (negative U), and there the charge +3 lies 0.17 eV higher.", "At a charge of +4, it has 4 O at 1.82 to 1.87 Å, and one Y atom has moved 2.7 Å away from it. At a charge of +2, with two unpaired electrons and 87% of the atoms' spin on one Ti, it has 2 O at 2.16 Å and 6 F at 2.19 Å. At a charge of +1, with one unpaired electron and 86% of the atoms' spin on one Ti, it has 2 O at 2.20 Å and 6 F at 2.22 Å. At a charge of 0, it has 6 O at 2.28 Å, 2 F at 2.41 Å and 6 Y at 2.74 Å.", "At a charge of +4 the defect can capture an electron from the conduction-band bottom, which frees 4.08 eV. The atoms then rearrange, by 34.7 amu^½ Å in mass-weighted distance, and give 2.08 eV to phonons, so the emission peaks at 2.00 eV. That relaxation includes its change of +0.42 eV from the first supercell to the larger one in r²SCAN, since that cell changed the two charges' energies unequally. An atom moves by 1.5 Å or more, even to the nearest copy of the final structure. Any error in HSE06's gap passes into these energies. So this capture's relaxation may include a step from one well to another, which one pair of parabolas doesn't describe, and no phonon energy, Huang–Rhys factor, barrier or width is given. This capture is at the level (+4/+3), 2.56 eV above the valence-band top and 4.08 eV below the conduction-band bottom. That isn't among the levels above, since the state at a charge of +3 misses being stable by 0.17 eV where it comes nearest. In that state, with one unpaired electron and 93% of the atoms' spin on one Ti, it has 2 O at 2.02 Å and 6 F at 2.15 Å. This isn't the light of a transition within Ti's own d or f shells, which wasn't calculated. The electron is taken from its band's edge, though by this method it first traps itself in this crystal, by perhaps 0.66 eV, which would lower the zero-phonon line by as much. In our tests of an earlier version of this method in GaN, emission peaks were 0.15 to 0.9 eV too low, or 4 to 26% of its gap.", "Where Ti has a partly filled d or f shell, its levels are less sure, since r²SCAN misplaces such a shell. No run was made at a negative charge, since the search stops where PBEsol shows no level of the defect's own for more electrons, so such a state isn't ruled out.", "With the Fermi level less than 2.80 eV above the valence-band top its energy is below zero, so it would form until it had pushed the Fermi level back.", "The size correction reaches 2.5 eV in the first supercell, so the energy at a charge of +4 and +3 is less sure. HSE06 often makes so wide a gap too narrow, by a few tenths of an eV or, in the widest, by over 2 eV, so levels may lie further from one edge or both than is given, and one just inside the true gap may be missed. The edges' error also passes into the formation energies of charged states, and of those with a shallow or localised carrier.", "The chemical potentials rest on energies at 0 K in r²SCAN, by our DFT code, of the elements, the host and any competing phases, each relaxed within its symmetry and searched for lower magnetic states in small cells. Those phases were picked from lists of known and predicted crystals by earlier calculations and learned potentials' estimates, so one may have been missed. Unmeasured cells that seem to be only the host with a little of the guest weren't counted."], "on HSE06": ["Our DFT code then relaxed the perfect cell and six of the defect's structures in HSE06, on the same lattice. The perfect cell's atoms moved by up to 0.01 Å, which gained 0.02 eV, and the defect's structures were given the same moves beforehand. The valence-band top and the gap of 6.64 eV are HSE06's by our DFT code for the crystal's own cell, whose atoms were relaxed likewise, but on a k-mesh and with its symmetry kept. That hardly changed the gap.", "At each structure's end our DFT code searched for a lower electronic state, with the net spin free. The atoms were held in that search, so it can miss a state that is lower only once they have moved. For the states that count it found none more than 0.03 eV lower.", "Last, this hybrid relaxed the defect straight from each supplied structure. At +4 that gave the state that counts, whose gain on relaxing is from there.", "With r²SCAN, VASP also relaxed the states that are stable or nearly so in a larger supercell, of 132 atoms whose images lie 12.8 Å apart, and corrected them likewise. That changed their energies by +0.48 eV at +4, −0.03 eV at +3, −0.08 eV at +2, −0.04 eV at +1 and +0.02 eV at 0. HSE06 wasn't run in that cell, and its energies at those charges are given the same changes. A still larger cell might move a level by up to as much again, either way. Any other charge takes the change of the nearest one that was repeated.", "As the Fermi level rises through the gap, the defect's charge goes from +4 to +2, then +1, then 0. (+4/+2) lies 2.42 eV above the valence-band top and 4.22 eV below the conduction-band bottom. It takes more than one electron at once (negative U), and there the charge +3 lies 0.12 eV higher. (+2/+1) lies 5.13 eV above the valence-band top and 1.51 eV below the conduction-band bottom. (+1/0) lies 5.44 eV above the valence-band top and 1.20 eV below the conduction-band bottom. No negative state was found to be stable in the gap.", "Counting from the valence-band top, the study from r²SCAN's energies, in the same gap, has (+4/+2) at 2.39 eV; (+2/+1) at 4.90 eV; (+1/0) at 5.16 eV.", "At a charge of +4, it has 4 O at 1.80 to 1.84 Å, and one Y atom has moved 2.7 Å away from it. At a charge of +2, with two unpaired electrons and 77% of the atoms' spin on one Ti, it has 2 O at 2.17 Å and 6 F at 2.19 Å. At a charge of +1, with one unpaired electron and 76% of the atoms' spin on one Ti, it has 2 O at 2.21 Å and 6 F at 2.23 Å. At a charge of 0, it has 6 O at 2.28 Å, 2 F at 2.41 Å and 6 Y at 2.73 Å.", "The defect's own relaxation in HSE06 gained 0.03 eV at +4, 0.02 eV at +3, 0.00 eV at +2, 0.01 eV at +1 and 0.00 eV at 0.", "The following capture's numbers are only for information, and aren't settled, since one of its two states isn't counted as stable. At a charge of +4 the defect can capture an electron from the conduction-band bottom, which frees 4.10 eV. The atoms then rearrange, by 34.8 amu^½ Å in mass-weighted distance, and give 2.34 eV to phonons, so the emission peaks at 1.76 eV. That relaxation includes its change of +0.42 eV from the first supercell to the larger one in r²SCAN, since that cell changed the two charges' energies unequally. An atom moves by 1.5 Å or more, even to the nearest copy of the final structure. Any error in HSE06's gap passes into these energies. So this capture's relaxation may include a step from one well to another, which one pair of parabolas doesn't describe, and no phonon energy, Huang–Rhys factor, barrier or width is given. This capture is at the level (+4/+3), 2.54 eV above the valence-band top and 4.10 eV below the conduction-band bottom. That isn't among the levels above, since the state at a charge of +3 misses being stable by 0.12 eV where it comes nearest. In that state, with one unpaired electron and 83% of the atoms' spin on one Ti, it has 2 O at 2.01 Å and 6 F at 2.13 to 2.16 Å.", "Where Ti has a partly filled d or f shell, its levels are less sure, since its starting structures and spins come mostly from semilocal functionals, and a hybrid too can misplace such a shell. No run was made at a negative charge, since the search stops where PBEsol shows no level of the defect's own for more electrons, so such a state isn't ruled out.", "HSE06 often makes so wide a gap too narrow, by a few tenths of an eV or, in the widest, by over 2 eV, so levels may lie further from one edge or both than is given, and one just inside the true gap may be missed."], "on DD-RSH-CAM": ["Our DFT code then relaxed the perfect cell and six of the defect's structures in DD-RSH-CAM, on the same lattice. The perfect cell's atoms moved by up to 0.01 Å, which gained 0.02 eV, and the defect's structures were given the same moves beforehand. The valence-band top and the gap of 8.52 eV are DD-RSH-CAM's by our DFT code for the crystal's own cell, whose atoms were relaxed likewise, but on a k-mesh and with its symmetry kept. That hardly changed the gap. DD-RSH-CAM's share of exact exchange falls from 100% at short range to 31% at long range, which is the inverse of the crystal's electronic permittivity, and is half way between at 0.3 Å.", "At each structure's end our DFT code searched for a lower electronic state, with the net spin free. The atoms were held in that search, so it can miss a state that is lower only once they have moved. For the states that count it found none more than 0.03 eV lower.", "Last, this hybrid relaxed the defect straight from each supplied structure. At +4 that gave the state that counts, whose gain on relaxing is from there.", "With r²SCAN, VASP also relaxed the states that are stable or nearly so in a larger supercell, of 132 atoms whose images lie 12.8 Å apart, and corrected them likewise. That changed their energies by +0.48 eV at +4, −0.03 eV at +3, −0.08 eV at +2, −0.04 eV at +1 and +0.02 eV at 0. DD-RSH-CAM wasn't run in that cell, and its energies at those charges are given the same changes. A still larger cell might move a level by up to as much again, either way. Any other charge takes the change of the nearest one that was repeated.", "As the Fermi level rises through the gap, the defect's charge goes from +4 to +2, then +1, then 0. (+4/+2) lies 3.47 eV above the valence-band top and 5.06 eV below the conduction-band bottom. It takes more than one electron at once, but there the charge +3 lies 0.01 eV higher, so near that a negative U isn't shown. (+2/+1) lies 6.86 eV above the valence-band top and 1.66 eV below the conduction-band bottom. (+1/0) lies 7.17 eV above the valence-band top and 1.36 eV below the conduction-band bottom. No negative state was found to be stable in the gap.", "Counting from the valence-band top, the study from r²SCAN's energies, in HSE06's gap of 6.6 eV, has (+4/+2) at 2.39 eV; (+2/+1) at 4.90 eV; (+1/0) at 5.16 eV. That puts (+4/+2) 4.24 eV, (+2/+1) 1.74 eV and (+1/0) 1.47 eV below HSE06's conduction-band bottom.", "At a charge of +4, it has 4 O at 1.79 to 1.82 Å, and one Y atom has moved 2.7 Å away from it. At a charge of +2, with two unpaired electrons and 80% of the atoms' spin on one Ti, it has 2 O at 2.17 Å and 6 F at 2.18 Å. At a charge of +1, with one unpaired electron and 81% of the atoms' spin on one Ti, it has 2 O at 2.22 Å and 6 F at 2.23 Å. At a charge of 0, it has 6 O at 2.29 Å, 2 F at 2.41 Å and 6 Y at 2.72 Å.", "The defect's own relaxation in DD-RSH-CAM gained 0.11 eV at +4, 0.07 eV at +3, 0.01 eV at +2, 0.01 eV at +1 and 0.02 eV at 0.", "The following capture's numbers are only for information, and aren't settled, since one of its two states isn't counted as stable. At a charge of +4 the defect can capture an electron from the conduction-band bottom, which frees 5.05 eV. The atoms then rearrange, by 34.8 amu^½ Å in mass-weighted distance, and give 2.54 eV to phonons, so the emission peaks at 2.51 eV. That relaxation includes its change of +0.42 eV from the first supercell to the larger one in r²SCAN, since that cell changed the two charges' energies unequally. An atom moves by 1.5 Å or more, even to the nearest copy of the final structure. Any error in DD-RSH-CAM's gap passes into these energies. So this capture's relaxation may include a step from one well to another, which one pair of parabolas doesn't describe, and no phonon energy, Huang–Rhys factor, barrier or width is given. This capture is at the level (+4/+3), 3.47 eV above the valence-band top and 5.05 eV below the conduction-band bottom. That isn't among the levels above, since the state at a charge of +3 misses being stable by 0.01 eV where it comes nearest. In that state, with one unpaired electron and 85% of the atoms' spin on one Ti, it has 2 O at 2.00 Å and 6 F at 2.12 to 2.15 Å.", "Where Ti has a partly filled d or f shell, its levels are less sure, since its starting structures and spins come mostly from semilocal functionals, and a hybrid too can misplace such a shell. No run was made at a negative charge, since the search stops where PBEsol shows no level of the defect's own for more electrons, so such a state isn't ruled out.", "In our tests on oxides of Zn, Cd or main-group metals, DD-RSH-CAM's gap was usually wider than the measured one, in nine of them by 0.7 eV on average. So this gap may be too wide, and levels may lie nearer one edge or both than is given."]}, "run_times": ["HSE06 single point, with a search for lower states, in our DFT code (66 atoms): 251 s on 8 vCPUs (AMD EPYC).", "HSE06 relaxation, with a search for lower states, in our DFT code, 6 runs (66 to 67 atoms): 174 to 1,620 s each on 8 vCPUs (AMD EPYC).", "HSE06 band edges of the host in our DFT code (6 atoms): 12 s on 16 vCPUs (AMD EPYC).", "HSE06 relaxation of the host's own cell in our DFT code (6 atoms): 43 s on 8 vCPUs (AMD EPYC).", "HSE06 band edges of the host in our DFT code (6 atoms): 22 s on 8 vCPUs (AMD EPYC).", "DD-RSH-CAM single point, with a search for lower states, in our DFT code (66 atoms): 415 s on 8 vCPUs (AMD EPYC).", "DD-RSH-CAM relaxation, with a search for lower states, in our DFT code, 6 runs (66 to 67 atoms): 368 to 2,764 s each on 8 vCPUs (AMD EPYC, Intel Xeon).", "DD-RSH-CAM band edges of the host in our DFT code (6 atoms): 27 s on 16 vCPUs (AMD EPYC).", "DD-RSH-CAM relaxation of the host's own cell in our DFT code (6 atoms): 59 s on 8 vCPUs (AMD EPYC).", "DD-RSH-CAM band edges of the host in our DFT code (6 atoms): 104 s on 8 vCPUs (Intel Xeon).", "HSE06 relaxation, with a search for lower states, in our DFT code, 2 runs (67 atoms): 17 to 32 s each on one H100.", "HSE06 single point, with a search for lower states, in our DFT code (67 atoms): 22 s on one H100.", "DD-RSH-CAM relaxation, with a search for lower states, in our DFT code, 2 runs (67 atoms): 27 to 54 s each on one H100.", "DD-RSH-CAM single point, with a search for lower states, in our DFT code (67 atoms): 50 s on one H100.", "HSE06 single point of a reference in our DFT code (2 atoms): 37 s on 8 vCPUs (AMD EPYC).", "r²SCAN single point, with a search for lower states, in our DFT code, 5 runs (66 to 67 atoms): 31 to 103 s each on 8 vCPUs (AMD EPYC, Intel Xeon).", "r²SCAN single point of a reference in our DFT code (2 atoms): 24 s on 8 vCPUs (Intel Xeon).", "G₀W₀ of the host in our DFT code (6 atoms): 42 s on 16 vCPUs (AMD EPYC).", "G₀W₀ of a doped supercell in our DFT code (67 atoms): 76 s on 16 vCPUs (AMD EPYC)."]}